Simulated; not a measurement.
{"formula": "Ba3Cu2", "space_group": "P4/mbm", "property": "orbital make-up of the electronic states", "method": {"name": "r²SCAN, with Löwdin's projections of the states", "program": "our DFT code", "known_error": "In our tests on 61 crystals, our DFT code and VASP agreed within 0.05 eV on a centre and 1 point on a share nine times in ten, but another choice of orbitals often changes a share by 10 to 60% of itself, and typically moves a centre by 0.1 eV, or by 0.3 for an early metal's d and 0.7 for a metal's p."}, "notes": ["Our DFT code projects the states on free atoms' orbitals, made orthogonal by Löwdin's method, and our own script averages over energy, so counts and shares are approximate.", "A shell's centre is the mean energy of the middle 80% of its filled states, over all its element's atoms, and its marks are the means around their 10% and 90% points. Its count includes its share of the bonds, so a formally empty shell has one too.", "Energies are from the Fermi level, and states are counted down to −12 eV, or −17 for Ba 5p. A shell may have gaps between its marks, so its centre is a mean and needn't be a level. Weight in a distant band can pull a mark far out, and the centre too.", "Densities of states are of both spins, and are converged to about 5%, except beside narrow peaks and in dips. Those at the Fermi level are averaged over about 0.1 eV, so beside a steep edge they take in its tail.", "The rest of the states lies in shells that aren't named, such as most elements' outer s, or in no orbital, as between the atoms. Most metals' empty p shells aren't projected on, so their neighbours' counts and shares take in part of that weight.", "The empty d shell of Ba is projected on for the shares, and not for the counts.", "The d shell of Ba is wide enough to take in part of the neighbours' states, so its weight at the Fermi level can be too high.", "These states are calculated without spin–orbit coupling, which would split Ba 5p."], "structure": {"cell": {"a": 8.639, "c": 4.894}, "sites": [["Ba", "2a", 0, 0, 0], ["Ba", "4h", 0.1665, 0.6665, 0.5], ["Cu", "4g", 0.3998, 0.8998, 0]], "relaxed_in": "r²SCAN", "starting_structure": "a calculated one from the Open Quantum Materials Database"}, "values": {"filled_shells": {"Ba 5p": {"electrons_per_atom": 6.0, "centre_eV": -14.48, "lower_mark_eV": -14.8, "upper_mark_eV": -14.2}, "Cu 3d": {"electrons_per_atom": 9.9, "centre_eV": -2.83, "lower_mark_eV": -3.2, "upper_mark_eV": -2.4}}, "states_at_the_fermi_level_per_eV_per_atom": 0.57, "mean_states_per_eV_per_atom_in_ranges_from_the_fermi_level": {"−1.5 to 0 eV": 0.53, "−0.3 to 0 eV": 0.61, "0 to 0.3 eV": 1.0, "0 to 1.5 eV": 1.41}, "shares_at_the_fermi_level_percent": {"Ba 5d": 71, "Cu 3d": 2, "the rest": 26}, "states_at_the_fermi_level_per_eV_per_atom_of_its_element": {"Ba 5d": 0.68, "Cu 3d": 0.033}}, "ground_state": {"method": "r²SCAN", "program": "our DFT code", "energy_above_hull_meV_per_atom": 82, "magnetic_order": "none"}, "notes_on_the_results": {"notes": ["Within 1.5 eV of the Fermi level the density of states, per eV and atom and averaged over about 0.1 eV, is highest (1.67) at +0.60 eV. Within 1.5 eV of the Fermi level it is lowest (0.16) at the lower end of that range.", "The remaining notes are on the crystal's structure and ground state.", "Another structure of this formula, one built by analogy with a form of Ba₃Ag₂, in space group R-3, lies 11 meV per atom below the crystal."]}, "run_times": {"this_property": ["Our DFT code, r²SCAN single point with density of states, 2 runs (10 atoms, 112 k-points, 896-point k-mesh for the density of states): 31 to 41 s each on 16 vCPUs (Intel Xeon).", "Of these, the runs added for the analysis of the shells (methods run: r²SCAN) used 8.3 vCPU-minutes.", "Of these, the runs added for the analysis of the Fermi level (methods run: r²SCAN) used 11 vCPU-minutes.", "A calculation may also rest on runs that weren't added for it."]}}